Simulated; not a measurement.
{"formula": "La2AuGa12", "space_group": "P4/nbm", "property": "electric field gradients and quadrupole couplings", "method": {"name": "r²SCAN", "program": "dft", "known_error": "These runs use's own PAW data, which differ from the ground state's."}, "notes": ["The gradients are for atoms at rest. Vzz is the tensor's principal value of largest size. A coupling is the size of eQVzz/h, for the isotope's tabulated quadrupole moment Q (Stone, IAEA, INDC(NDS)-0833, 2021). A site's number counts its element's sites in the structure's order.", "Spin–orbit coupling is left out, which can move the gradients at and beside Au. In our tests it moved some heavy elements' by next to nothing, and Bi's in Bi₂Se₃ by over half."], "caution": "Some of these results are doubtful; see the notes after them.", "values": {"sites": {"La": {"Vzz_1e21_V_per_m2": -0.68, "asymmetry": 0.3, "isotope": "139La", "quadrupole_coupling_size_MHz": 3.4, "highest_NQR_line_MHz": 0.723}, "Au": {"Vzz_1e21_V_per_m2": 6.48, "asymmetry": 0.0, "Vzz_axis": "along c", "isotope": "197Au", "quadrupole_coupling_size_MHz": 85.7, "highest_NQR_line_MHz": 42.9}, "Ga1": {"Vzz_1e21_V_per_m2": -2.07, "asymmetry": 0.0, "isotope": "69Ga", "quadrupole_coupling_size_MHz": 8.58, "highest_NQR_line_MHz": 4.29}, "Ga2": {"Vzz_1e21_V_per_m2": -1.4, "asymmetry": 0.0, "isotope": "69Ga", "quadrupole_coupling_size_MHz": 5.8, "highest_NQR_line_MHz": 2.9}, "Ga3": {"Vzz_1e21_V_per_m2": 4.43, "asymmetry": 0.59, "isotope": "69Ga", "quadrupole_coupling_size_MHz": 18.3, "highest_NQR_line_MHz": 9.68}, "Ga4": {"Vzz_1e21_V_per_m2": -10.5, "asymmetry": 0.52, "isotope": "69Ga", "quadrupole_coupling_size_MHz": 43.4, "highest_NQR_line_MHz": 22.6}}}, "structure": {"origin_choice": 2, "cell": {"a": 6.266, "c": 15.418}, "sites": [["La", "4h", 0.75, 0.25, 0.2489], ["Au", "2c", 0.75, 0.25, 0], ["Ga", "4g", 0.25, 0.25, 0.178], ["Ga", "4g", 0.25, 0.25, 0.3369], ["Ga", "8m", 0.0001, 0.9999, 0.0901], ["Ga", "8m", 0.0206, 0.9794, 0.5785]], "relaxed_in": "r²SCAN", "starting_structure": "a calculated one from the Alexandria database"}, "ground_state": {"method": "r²SCAN", "program": "dft", "energy_above_hull_meV_per_atom": 17, "magnetic_order": "none"}, "notes_on_the_results": {"notes": ["At Au, a coarser mesh of k-points changes the gradient by 11%.", "By Löwdin's projections in the DFT code, Au's d orbitals hold 9.48 electrons, and dxy + dx²−y² − (dxz + dyz)/2 − dz² is −0.01, with z along the axis of Vzz. These counts move charge from anions to cations, so they compare only between sites with like neighbours, and to about 0.03 electron. A positive imbalance makes Vzz more positive, but uneven p orbitals, which aren't counted, often outweigh it.", "The gradient at Au is less sure than the known error says. Those of linear gold(I) were 11 to 38% too small, and those of square-planar gold(III) up to 1.9 mm/s off, most of all where the measured one is near zero.", "At La, Ga1, Ga2, Ga3 and Ga4, a coarser mesh of k-points may change the gradient by up to a quarter, or by 0.04 × 10²¹ V/m² where it is small.", "The remaining notes are on the crystal's structure and ground state.", "The crystal's relaxation moved far from the starting structure."]}, "run_times": {"this_property": ["r²SCAN single point with electric field gradients (30 atoms, 192 k-points): 2.9 min on 4 vCPUs (Intel Xeon).", "r²SCAN single point with electric field gradients on a coarser k-mesh as a check (30 atoms, 100 k-points): 64 s on 4 vCPUs (Intel Xeon).", "r²SCAN single point (30 atoms, 144 k-points): 58 s on 16 vCPUs (Intel Xeon).", "Together these used 31 vCPU-minutes."]}}